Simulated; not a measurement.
{"formula": "AgMnF5", "space_group": "P-1", "property": "relaxed structure and formation energy", "method": {"name": "r²SCAN+U (U = 1.7 eV on Mn)", "program": "dft", "known_error": "On oxides and halides with a U in our tests, it missed measured formation enthalpies by 0.03 eV per atom and volumes by 1% on average. Its competing phases and elements may have used any of our builds. Put on one zero, their energies agreed within 0.13 meV per atom in nine of ten, but about one magnetic run in fifty ended in another state."}, "notes": ["A learned potential took the relaxation's first steps, and DFT finished it. No distortion of lower symmetry was looked for, except any that an order of spins or orbitals brings, so the crystal may be unstable against one.", "The hull is built from a list of measured and predicted phases of these elements, in the same method. Most of those were relaxed by a learned potential and then loosely by DFT, which in a few left the potential's cell as it was.", "The energies of the metals with a U, and of O₂, F₂ and Cl₂, each have a shift that is fitted to measured formation enthalpies.", "In our tests on fluorides of Cr and Co, the method favoured the metal's higher valence by about 0.2 eV per metal atom, which bears on the energy above the hull.", "The states at the Fermi level are averaged over about 0.1 eV.", "A label such as Mn1 counts that element's sites, in the structure's order.", "The formation energy is relative to fcc Ag, Mn's fitted energy and F₂'s fitted energy.", "r²SCAN+U can choose the wrong magnetic order, or give one to a crystal that really has none."], "caution": "Some of these results are doubtful; see the notes after them.", "values": {"formation_energy_eV_per_atom": -2.179, "energy_above_hull_meV_per_atom": 1, "band_gap_eV": 0.0, "states_at_fermi_level_per_eV_per_atom": 0.21, "unenhanced_sommerfeld_coefficient_mJ_per_K2_per_mol_of_atoms": 0.51, "density_g_per_cm3": 4.43, "volume_Å3_per_atom": 13.79, "magnetic_order": "ferrimagnetic", "kind_of_order_is_decided_in_this_method": true, "net_moment_μB_per_formula_unit": 3.0, "dimensions_of_bonding": 3, "is_polar": false, "nearest_neighbours_Å": {"Mn–F": 1.82, "Ag–F": 2.14}, "neighbours": {"Ag": "6 F at 2.14 to 2.53 Å [AgF₆ octahedron, uneven bonds, angles 72 to 109°]", "Mn1": "6 F (2 at 1.82, 2 at 1.83 and 2 at 1.85 Å) [MnF₆ octahedron]", "Mn2": "6 F (2 at 1.84, 2 at 1.85 and 2 at 2.05 Å) [MnF₆ octahedron, uneven bonds]", "F1 and F5": "1 Mn at 1.82 to 1.84 Å and 1 Ag at 2.14 to 2.15 Å (Mn–F–Ag 153 to 157°)", "F2": "2 Mn at 1.85 and 2.05 Å (177° apart)", "F3 and F4": "1 Mn at 1.83 to 1.85 Å and 2 Ag at 2.28 to 2.53 Å"}, "shortest_distances_of_other_pairs_Å": {"Ag–Mn": 3.65, "Ag–Ag": 3.87, "Mn–Mn": 3.9}, "lowest_mixture_of_other_formulas": [{"formula": "Ag2MnF6", "space_group": "P4_2/mnm", "share_of_atoms": 0.429, "formation_energy_eV_per_atom": -2.002, "structure_is_from": "OQMD"}, {"formula": "AgMnF6", "space_group": "P-1", "share_of_atoms": 0.381, "formation_energy_eV_per_atom": -2.082, "structure_is_from": "our own calculations"}, {"formula": "MnF3", "space_group": "C2/c", "share_of_atoms": 0.191, "formation_energy_eV_per_atom": -2.774, "structure_is_from": "the Materials Project"}], "energy_above_that_mixture_meV_per_atom": 1}, "structure": {"cell": {"a": 5.319, "b": 5.44, "c": 7.556, "alpha": 97.35, "beta": 107.88, "gamma": 107.09}, "sites": [["Ag", "2i", 0.2445, 0.4941, 0.7475], ["Mn", "1a", 0, 0, 0], ["Mn", "1f", 0.5, 0, 0.5], ["F", "2i", 0.1786, 0.8254, 0.889], ["F", "2i", 0.2287, -0.003, 0.2388], ["F", "2i", 0.2548, 0.3175, 0.011], ["F", "2i", 0.2568, 0.671, 0.4911], ["F", "2i", 0.3149, 0.158, 0.6196]], "relaxed_in": "r²SCAN+U (U = 1.7 eV on Mn)", "before_relaxation": {"source": "a calculated one from the Alexandria database", "space_group": "P-1", "cell": {"a": 5.471, "b": 5.525, "c": 7.687, "alpha": 96.96, "beta": 107.75, "gamma": 106.35}, "sites": [["Ag", "2i", 0.2487, 0.4992, 0.7475], ["Mn", "1a", 0, 0, 0], ["Mn", "1f", 0.5, 0, 0.5], ["F", "2i", 0.1777, 0.824, 0.8887], ["F", "2i", 0.2327, 0.0054, 0.2367], ["F", "2i", 0.2449, 0.3158, 0.0015], ["F", "2i", 0.2541, 0.6751, 0.494], ["F", "2i", 0.3221, 0.1669, 0.6207]]}}, "notes_on_the_results": {"notes": ["Through its 6 F, Ag shares edges with 2 Ag, and corners with 6 Mn. Through its 6 F, each Mn shares corners with 6 Ag and 2 Mn (Mn–F–Mn 177°).", "Another structure of this formula, one built by analogy with a form of AgCoF₅, in space group C2/c, lies 1 meV per atom above the crystal, which counts as a tie, and has nearly the same volume.", "Occupations of the d shells' natural orbitals, out of 1 for each spin, with U = 1.7 eV on Mn: Mn1, majority 0.99 × 3, 0.51, 0.44 and minority 0.27, 0.23, 0.12, 0.11 × 2; Mn2, majority 0.99 × 3, 0.87, 0.40 and minority 0.23, 0.13, 0.09, 0.07 × 2.", "The electrons with a U may settle in several states, and this is the lowest that a search found in this cell.", "It has no gap, as the valence and conduction bands overlap, by at least 0.32 eV.", "The crystal comes out as a metal with its U, which suits insulators: a U favours moments, and an order of charges or orbitals that would open a gap can be missed."]}, "run_times": {"relaxation_and_ground_state": ["The learned potential PET-OMat, first guess at the structure, which DFT may not use (14 atoms): 10 s on 4 vCPUs (Intel Xeon).", "r²SCAN+U single point, 29 runs (spin-polarised): from 10 s (14 atoms, 60 k-points) to 1.7 min (28 atoms, 270 k-points) on 16 vCPUs (AMD EPYC), summing to 12 min.", "r²SCAN+U single point, 6 runs (14 atoms, 36 k-points, spin-polarised, light settings): 9 to 21 s each on 4 vCPUs (AMD EPYC), summing to 82 s.", "r²SCAN+U search for the lowest filling of the orbitals, 2 runs (14 atoms, 18 k-points, spin-polarised, light settings): 11 to 33 s each on 4 vCPUs (AMD EPYC).", "r²SCAN+U relaxation, 8 runs (spin-polarised): from 52 s (14 atoms, 540 k-points, 2 steps) to 3.7 min (28 atoms, 270 k-points, 9 steps) on 16 vCPUs (AMD EPYC), summing to 13 min.", "r²SCAN+U single point with band energies, 4 runs (14 atoms, 540 k-points, spin-polarised): from 40 s (bands at 67 k-points) to 56 s (bands at 329 k-points) on 16 vCPUs (AMD EPYC), summing to 3.2 min.", "Together these used 7.7 vCPU-hours."]}}